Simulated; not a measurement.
{"formula": "GaAl2N3", "space_group": "Cm", "property": "Pockels effect", "method": {"name": "r²SCAN perturbation theory for χ⁽²⁾, the Raman tensors, the Born charges and the vibrations at Γ, in a clamped cell at 0 K and at low optical frequency", "program": "The DFT code for χ⁽²⁾, the Raman tensors and the refractive indices for the vibrations, the Born charges and the clamped permittivity for the crystal's structure, with our own scripts for combining those by Veithen, Gonze and Ghosez's formula", "known_error": "In our tests on ten bulk crystals with gaps over 1.5 eV in r²SCAN, a main entry was typically 16% from the measured one and 0.6 to 1.3 times it, but three or four times off against films of AlN and GaN, and other entries were rougher."}, "notes": ["r is in Voigt's notation, with x along a, y along b and z normal to both. Symmetry gives the entries that aren't listed, and all change sign in the inverted crystal.", "Each largest value is over all polarisations of the light and directions of the field. The field's sense, which isn't given, is the one that makes r positive, and its parts' signs follow that.", "A field E changes the refractive index n by −n³rE/2.", "A direction in square brackets is a lattice vector's.", "The electrons' and the ions' parts are given for the six largest entries only.", "The remaining notes are on the crystal's structure and ground state.", "The gap in r²SCAN is typically 20 to 30% too narrow, by our tests."], "values": {"largest_r_pm_per_V": 1.55, "largest_n3r_pm_per_V": 15.8, "largest_n3r_over_the_permittivity_along_the_field_pm_per_V": 1.67, "of_the_largest_r": {"light_polarised": "along [1 0 −1]", "field": "along [1 0 −1]", "electrons_part_pm_per_V": 0.21, "ions_part_pm_per_V": 1.34, "clamped_permittivity_along_the_field": 9.47, "vibrations_that_give_most": [{"frequency_cm-1": 605, "part_pm_per_V": 0.99, "kinetic_energy": "60% on N and 39% on Al"}, {"frequency_cm-1": 450, "part_pm_per_V": 0.17, "kinetic_energy": "54% on Al, 25% on N and 21% on Ga"}]}, "r_pm_per_V": {"r51": -0.84, "r11": 0.82, "r13": -0.73, "r21": -0.58, "r33": 0.41, "r62": -0.39, "r53": 0.33, "r31": 0.13, "r23": 0.08, "r42": 0.0}, "electrons_parts_pm_per_V": {"r51": 0.02, "r11": 0.22, "r13": 0.02, "r21": 0.01, "r33": -0.03, "r62": 0.01}, "ions_parts_pm_per_V": {"r51": -0.86, "r11": 0.6, "r13": -0.75, "r21": -0.6, "r33": 0.44, "r62": -0.4}, "refractive_indices_for_light_polarised": {"at θ = 28° from z and φ = 0° from x": 2.129, "along b": 2.13, "at θ = 62° from z and φ = 180° from x": 2.168}}, "measured": ["Measured on Al2GaN3 (alloy, P63mc): refractive index 2.176 (film, in the basal plane, prism coupling at 632.8 nm).", "Measured on Al2GaN3 (alloy, P63mc): refractive index 2.174 (film, in the basal plane, prism coupling at 632.8 nm)."], "structure": {"cell": {"a": 11.475, "b": 3.131, "c": 7.414, "beta": 104.81}, "sites": [["Ga", "2a", 0, 0, 0], ["Ga", "2a", 0.3325, 0, 0.6641], ["Al", "2a", 0.0556, 0, 0.6086], ["Al", "2a", 0.3866, 0, 0.2773], ["Al", "2a", 0.6655, 0, 0.3325], ["Al", "2a", 0.7208, 0, 0.945], ["N", "2a", 0.1281, 0, 0.8691], ["N", "2a", 0.1785, 0, 0.4785], ["N", "2a", 0.4621, 0, 0.5367], ["N", "2a", 0.5144, 0, 0.1574], ["N", "2a", 0.7913, 0, 0.2067], ["N", "2a", 0.8451, 0, 0.8202]], "relaxed_in": "r²SCAN", "starting_structure": "a calculated one from the Materials Project"}, "ground_state": {"method": "r²SCAN", "program": "dft", "energy_above_hull_meV_per_atom": 6, "magnetic_order": "none"}, "notes_on_the_results": {"notes": ["The electrons' response keeps r²SCAN's own gap, which is about 3.9 eV on its k-mesh, though a mesh can miss the band edges. The cell is clamped, as above its acoustic resonances, so the part that a piezoelectric strain adds is left out.", "The product n³r is largest for about the same light and field as r.", "The ratio of n³r to the clamped permittivity along the field is largest for about the same light and field as r.", "The structure was relaxed with older ones. The vibrations and the Born charges have the older ones too."]}, "run_times": {"this_property": ["r²SCAN DFPT Γ-point phonons, permittivity and Born charges with their ground state (12 atoms, 81 k-points, 81-point k-mesh for the density and further k-points of its own for the field's response): 54 s on 4 vCPUs (Intel Xeon 6975P-C).", "r²SCAN DFPT Raman tensors and χ⁽²⁾ with their ground state (12 atoms, 25 k-points, further k-points of its own for the field's response): 1.7 min on 16 vCPUs (Intel Xeon).", "Together these used 31 vCPU-minutes."]}}